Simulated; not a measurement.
{"material": "Al(111) on BP(110) (zinc blende structure)", "family": "metal films on ceramics with which they would react", "design": {"metal": "Al(111)", "substrate": "BP(110)"}, "interface": "Al(111) on BP(110) (zinc blende structure)", "metal_structure": "fcc", "model": "A clean film on a clean face, at 0 K. It is strained to a common cell with at least six of its atoms to a layer, and never to a smaller one or a multiple of that, even where the two lattices match, so it usually meets the face at many different sites. The work of adhesion is the work to part them, or twice the metal's surface energy if that is less. The contact angle follows from it by the Young–Dupré equation.", "method": "r²SCAN+rVV10 with PAW at 450 eV, in the DFT code. The learned potential PET-MAD searched for the face's reconstruction and the film's placing, and DFT relaxed the lowest that it found, with the ceramic's lower half held and the film's outer layers rigid. There is no dipole correction. Each material's crystal and surface energy, and an insulator's band edges, were calculated once beforehand, and aren't among this design's timed runs.", "check_against_measurements": {"summary": "This method failed its check. On 45 pairs that would react, changes in the work of adhesion were 1.3 J/m² from those of liquid drops, mostly read at second hand, where 0.45 was allowed and predicting none gives 0.94. Under half of the large changes had the right sign. The drops' works were divided by 0.78, for temperature. A real drop lies on the products of its reaction, while this film lies on the unreacted crystal. The angle was not scored, and the height and any barrier are unchecked.", "properties": {}}, "work_of_adhesion_J_per_m2": 1.7, "work_to_part_J_per_m2": 1.7, "work_to_part_before_sides_relax_J_per_m2": 2.82, "work_to_part_by_PET_MAD_J_per_m2": 1.33, "given_back_as_sides_relax_J_per_m2": {"film": 0.21, "ceramic": 0.91}, "contact_angle_degrees": 50, "metal_surface_energy_J_per_m2": 1.03, "ceramic_surface_energy_mean_of_both_faces_J_per_m2": 2.31, "first_layer_above_highest_ceramic_atom_angstrom": 2.04, "first_layer_to_nearest_ceramic_atom": {"Al–B": {"least_angstrom": 2.22, "mean_angstrom": 2.65, "film_atoms": 15, "film_atoms_near_the_least": 9, "near_means_within_angstrom": 0.35}, "Al–P": {"least_angstrom": 2.41, "mean_angstrom": 2.69, "film_atoms": 15, "film_atoms_near_the_least": 9, "near_means_within_angstrom": 0.35}}, "in_the_top_angstrom_of_a_cell_of_the_bare_face": "1 P and 1 B", "area_angstrom2": 101.6, "film_principal_strains": [0.0517, -0.0657], "angle_as_laid_between_film_shortest_in_plane_bond_and_face_shortest_repeat_degrees": 19.5, "k_mesh": [3, 3, 1], "electron_barrier_with_HSE06_edges_eV": 1.27, "ceramic_HSE06_gap_on_its_mesh_eV": 1.99, "barrier_range_over_the_middle_atoms_eV": 0.19, "barrier_definition": "The bulk's HSE06 conduction edge, lined up on the electrostatic potential at the slab's middle atoms, less the slab's r²SCAN+rVV10 Fermi level. The range is the span of those atoms' line-ups. That span is between single sites of a thin, relaxed slab, and isn't the mean's error. In 173 test designs the innermost atoms alone moved the mean by at most about 0.25 eV.", "bulk_HSE06_and_r2SCAN_edges_seconds_on_16_CPUs": 7, "structure_relaxed_by_PET_MAD": {"cell_angstrom": [[3.203, 9.06, 0.0], [-9.61, 4.53, 0.0], [0.0, 0.0, 28.324]], "elements": ["B", "B", "B", "B", "B", "B", "B", "P", "P", "P", "P", "P", "P", "P", "B", "B", "B", "B", "B", "B", "B", "P", "P", "P", "P", "P", "P", "P", "B", "B", "B", "B", "B", "B", "B", "P", "P", "P", "P", "P", "P", "P", "B", "B", "B", "B", "B", "B", "B", "P", "P", "P", "P", "P", "P", "P", "B", "B", "B", "B", "B", "B", "B", "P", "P", "P", "P", "P", "P", "P", "B", "B", "B", "B", "B", "B", "B", "P", "P", "P", "P", "P", "P", "P", "Al", "Al", "Al", "Al", "Al", "Al", "Al", "Al", "Al", "Al", "Al", "Al", "Al", "Al", "Al", "Al", "Al", "Al", "Al", "Al", "Al", "Al", "Al", "Al", "Al", "Al", "Al", "Al", "Al", "Al", "Al", "Al", "Al", "Al", "Al", "Al", "Al", "Al", "Al", "Al", "Al", "Al", "Al", "Al", "Al", "Al", "Al", "Al", "Al", "Al", "Al", "Al", "Al", "Al", "Al", "Al", "Al", "Al", "Al", "Al"], "positions_angstrom": [[-4.804, 6.545, 5.973], [-4.804, 11.075, 5.973], [-1.601, 6.545, 5.973], [-1.601, 11.075, 5.973], [-8.008, 6.545, 5.973], [1.602, 6.545, 5.973], [-1.601, 2.015, 5.973], [-6.406, 5.601, 5.5], [-6.406, 10.131, 5.5], [-3.203, 5.601, 5.5], [-3.203, 10.131, 5.5], [0.0, 1.071, 5.5], [0.0, 5.601, 5.5], [0.0, 10.131, 5.5], [-6.406, 4.529, 7.23], [-6.406, 9.059, 7.23], [-3.203, 4.529, 7.23], [-3.203, 9.059, 7.23], [-6.406, 13.589, 7.23], [0.0, 4.529, 7.23], [0.0, 9.059, 7.23], [-4.805, 7.956, 7.231], [-4.805, 12.486, 7.231], [-1.601, 7.956, 7.231], [-4.805, 3.426, 7.231], [-8.008, 7.956, 7.231], [1.602, 7.956, 7.231], [-1.601, 3.426, 7.231], [-4.805, 6.795, 8.842], [-4.805, 11.325, 8.842], [-1.602, 6.795, 8.842], [-4.805, 2.265, 8.842], [-8.008, 6.795, 8.842], [1.602, 6.795, 8.842], [-1.602, 2.265, 8.842], [-6.406, 5.662, 8.842], [-6.406, 10.192, 8.842], [-3.203, 5.662, 8.842], [-3.203, 10.192, 8.842], [-0.0, 1.132, 8.842], [-0.0, 5.662, 8.842], [-0.0, 10.192, 8.842], [-6.409, 4.531, 10.456], [-6.403, 9.06, 10.45], [-3.208, 4.524, 10.442], [-3.203, 9.064, 10.461], [0.003, 0.001, 10.451], [0.001, 4.522, 10.439], [0.004, 9.066, 10.454], [-4.804, 7.932, 10.443], [-4.803, 12.45, 10.458], [-1.6, 7.939, 10.434], [-4.811, 3.39, 10.455], [-8.006, 7.93, 10.441], [1.607, 7.93, 10.442], [-1.606, 3.395, 10.449], [-4.798, 6.788, 12.027], [-4.808, 11.295, 12.063], [-1.606, 6.771, 11.99], [-1.604, 11.302, 12.058], [-8.021, 6.79, 12.031], [1.616, 6.771, 12.016], [-1.605, 2.256, 12.054], [-6.403, 5.679, 12.075], [-6.406, 10.179, 12.08], [-3.205, 5.671, 12.041], [-3.201, 10.175, 12.109], [-0.009, 1.145, 12.062], [0.01, 5.669, 12.035], [-0.002, 10.193, 12.091], [-6.403, 4.511, 13.612], [-6.397, 9.035, 13.654], [-3.19, 4.561, 13.607], [-3.21, 9.033, 13.729], [-6.414, 13.593, 13.614], [-0.022, 4.566, 13.628], [0.005, 8.998, 13.612], [-4.822, 7.905, 13.634], [-4.806, 12.49, 13.627], [-1.574, 7.88, 13.613], [-4.77, 3.423, 13.638], [-8.02, 7.935, 13.653], [1.611, 7.905, 13.613], [-1.604, 3.441, 13.626], [-4.834, 15.375, 15.555], [-5.288, 12.197, 15.975], [-2.771, 18.737, 15.781], [-2.182, 16.02, 15.797], [-7.812, 16.695, 16.011], [-7.167, 14.162, 15.713], [-7.965, 11.541, 15.875], [-5.369, 17.987, 15.963], [-9.747, 18.798, 15.786], [-10.539, 16.187, 15.89], [-9.9, 13.676, 15.806], [-7.274, 19.622, 15.26], [-2.911, 13.494, 15.853], [-12.852, 14.909, 15.659], [-9.219, 21.406, 15.894], [-4.27, 16.411, 18.098], [-4.49, 13.685, 18.142], [-4.725, 10.915, 18.246], [-1.711, 17.329, 18.091], [-6.724, 18.232, 18.242], [-6.8, 15.463, 18.202], [-7.063, 12.783, 18.181], [-4.113, 19.11, 18.227], [-8.957, 20.028, 18.252], [-9.29, 17.344, 18.181], [-9.399, 14.637, 18.251], [-6.45, 20.965, 18.03], [-11.539, 19.154, 18.218], [-11.832, 16.426, 18.23], [-11.96, 13.719, 18.122], [-3.338, 17.665, 20.52], [-3.552, 14.947, 20.52], [-3.765, 12.229, 20.52], [-3.979, 9.511, 20.52], [-5.687, 19.477, 20.52], [-5.901, 16.759, 20.52], [-6.114, 14.041, 20.52], [-6.328, 11.323, 20.52], [-8.036, 21.289, 20.52], [-8.25, 18.571, 20.52], [-8.463, 15.853, 20.52], [-8.677, 13.135, 20.52], [-10.599, 20.383, 20.52], [-10.812, 17.665, 20.52], [-11.026, 14.947, 20.52], [-5.189, 15.249, 22.824], [-5.403, 12.531, 22.824], [-2.413, 18.873, 22.824], [-2.626, 16.155, 22.824], [-7.538, 17.061, 22.824], [-7.752, 14.343, 22.824], [-7.965, 11.625, 22.824], [-4.976, 17.967, 22.824], [-9.887, 18.873, 22.824], [-10.101, 16.155, 22.824], [-10.314, 13.437, 22.824], [-7.324, 19.779, 22.824], [-2.84, 13.437, 22.824], [-12.663, 15.249, 22.824], [-9.674, 21.591, 22.824]]}, "structure_relaxed_by_DFT": {"cell_angstrom": [[3.203, 9.06, 0.0], [-9.61, 4.53, 0.0], [0.0, 0.0, 28.324]], "elements": ["B", "B", "B", "B", "B", "B", "B", "P", "P", "P", "P", "P", "P", "P", "B", "B", "B", "B", "B", "B", "B", "P", "P", "P", "P", "P", "P", "P", "B", "B", "B", "B", "B", "B", "B", "P", "P", "P", "P", "P", "P", "P", "B", "B", "B", "B", "B", "B", "B", "P", "P", "P", "P", "P", "P", "P", "B", "B", "B", "B", "B", "B", "B", "P", "P", "P", "P", "P", "P", "P", "B", "B", "B", "B", "B", "B", "B", "P", "P", "P", "P", "P", "P", "P", "Al", "Al", "Al", "Al", "Al", "Al", "Al", "Al", "Al", "Al", "Al", "Al", "Al", "Al", "Al", "Al", "Al", "Al", "Al", "Al", "Al", "Al", "Al", "Al", "Al", "Al", "Al", "Al", "Al", "Al", "Al", "Al", "Al", "Al", "Al", "Al", "Al", "Al", "Al", "Al", "Al", "Al", "Al", "Al", "Al", "Al", "Al", "Al", "Al", "Al", "Al", "Al", "Al", "Al", "Al", "Al", "Al", "Al", "Al", "Al"], "positions_angstrom": [[-4.804, 6.545, 5.973], [-4.804, 11.075, 5.973], [-1.601, 6.545, 5.973], [-1.601, 11.075, 5.973], [-8.008, 6.545, 5.973], [1.602, 6.545, 5.973], [-1.601, 2.015, 5.973], [-6.406, 5.601, 5.5], [-6.406, 10.131, 5.5], [-3.203, 5.601, 5.5], [-3.203, 10.131, 5.5], [0.0, 1.071, 5.5], [0.0, 5.601, 5.5], [0.0, 10.131, 5.5], [-6.406, 4.529, 7.23], [-6.406, 9.059, 7.23], [-3.203, 4.529, 7.23], [-3.203, 9.059, 7.23], [-6.406, 13.589, 7.23], [0.0, 4.529, 7.23], [0.0, 9.059, 7.23], [-4.805, 7.956, 7.231], [-4.805, 12.486, 7.231], [-1.601, 7.956, 7.231], [-4.805, 3.426, 7.231], [-8.008, 7.956, 7.231], [1.602, 7.956, 7.231], [-1.601, 3.426, 7.231], [-4.805, 6.795, 8.842], [-4.805, 11.325, 8.842], [-1.602, 6.795, 8.842], [-4.805, 2.265, 8.842], [-8.008, 6.795, 8.842], [1.602, 6.795, 8.842], [-1.602, 2.265, 8.842], [-6.406, 5.662, 8.842], [-6.406, 10.192, 8.842], [-3.203, 5.662, 8.842], [-3.203, 10.192, 8.842], [0.0, 1.132, 8.842], [0.0, 5.662, 8.842], [0.0, 10.192, 8.842], [-6.411, 4.531, 10.455], [-6.405, 9.066, 10.451], [-3.21, 4.527, 10.442], [-3.205, 9.067, 10.463], [0.001, 0.002, 10.452], [-0.0, 4.529, 10.443], [0.002, 9.072, 10.456], [-4.806, 7.937, 10.439], [-4.805, 12.452, 10.458], [-1.6, 7.944, 10.43], [-4.813, 3.394, 10.453], [-8.008, 7.938, 10.43], [1.604, 7.937, 10.439], [-1.608, 3.402, 10.445], [-4.802, 6.786, 12.015], [-4.812, 11.296, 12.062], [-1.606, 6.771, 11.979], [-1.609, 11.305, 12.054], [-8.024, 6.793, 12.004], [1.618, 6.784, 12.015], [-1.611, 2.263, 12.044], [-6.406, 5.682, 12.061], [-6.411, 10.188, 12.075], [-3.206, 5.677, 12.031], [-3.204, 10.174, 12.111], [-0.015, 1.157, 12.05], [0.011, 5.679, 12.038], [-0.006, 10.199, 12.085], [-6.412, 4.523, 13.604], [-6.405, 9.035, 13.641], [-3.192, 4.564, 13.592], [-3.212, 9.012, 13.723], [-6.411, 13.63, 13.622], [-0.024, 4.574, 13.635], [0.002, 9.008, 13.608], [-4.838, 7.901, 13.612], [-4.815, 12.505, 13.608], [-1.567, 7.873, 13.587], [-4.772, 3.438, 13.618], [-8.022, 7.939, 13.603], [1.611, 7.932, 13.599], [-1.612, 3.45, 13.604], [-4.895, 15.307, 15.456], [-5.296, 12.242, 15.952], [-2.733, 18.766, 15.744], [-2.269, 16.04, 15.792], [-7.786, 16.785, 16.0], [-7.284, 14.199, 15.712], [-7.95, 11.542, 15.847], [-5.306, 17.966, 15.93], [-9.785, 18.815, 15.745], [-10.49, 16.182, 15.875], [-9.989, 13.634, 15.792], [-7.267, 19.66, 15.307], [-2.903, 13.47, 15.848], [-12.823, 14.961, 15.614], [-9.334, 21.45, 15.866], [-4.193, 16.428, 18.059], [-4.478, 13.722, 18.11], [-4.698, 10.95, 18.219], [-1.65, 17.357, 18.099], [-6.7, 18.26, 18.205], [-6.725, 15.493, 18.163], [-7.047, 12.81, 18.195], [-4.092, 19.138, 18.211], [-8.927, 20.054, 18.218], [-9.275, 17.379, 18.203], [-9.32, 14.68, 18.184], [-6.415, 20.975, 18.018], [-11.518, 19.185, 18.204], [-11.805, 16.45, 18.224], [-11.897, 13.738, 18.124], [-3.326, 17.665, 20.516], [-3.54, 14.947, 20.516], [-3.753, 12.229, 20.516], [-3.967, 9.511, 20.516], [-5.675, 19.477, 20.516], [-5.889, 16.759, 20.516], [-6.102, 14.041, 20.516], [-6.316, 11.323, 20.516], [-8.024, 21.289, 20.516], [-8.238, 18.571, 20.516], [-8.451, 15.853, 20.516], [-8.665, 13.135, 20.516], [-10.587, 20.383, 20.516], [-10.8, 17.665, 20.516], [-11.014, 14.947, 20.516], [-5.177, 15.249, 22.819], [-5.39, 12.531, 22.819], [-2.401, 18.873, 22.819], [-2.614, 16.155, 22.819], [-7.526, 17.061, 22.819], [-7.739, 14.343, 22.819], [-7.953, 11.625, 22.819], [-4.963, 17.967, 22.819], [-9.875, 18.873, 22.819], [-10.088, 16.155, 22.819], [-10.302, 13.437, 22.819], [-7.312, 19.779, 22.819], [-2.828, 13.437, 22.819], [-12.651, 15.249, 22.819], [-9.661, 21.591, 22.819]]}, "notes_on_the_results": {"warnings": ["By PET-MAD's energies of known phases, these two would react, by 0.22 eV an atom. This is their contact before any new phase has grown."]}, "run_times": ["search of a film's placings with PET-MAD (144 atoms): 83 s on 16 vCPUs (AMD EPYC).", "r²SCAN+rVV10 relaxation of a slab, 5 runs (60 to 144 atoms): 25 to 672 s each on 16 vCPUs (AMD EPYC, Intel Xeon).", "r²SCAN+rVV10 levels of a slab (144 atoms): 102 s on 16 vCPUs (Intel Xeon)."]}